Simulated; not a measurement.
{"formula": "CaIrGaSn", "space_group": "C2/m", "property": "electric field gradients and quadrupole couplings", "method": {"name": "r²SCAN", "program": "dft", "known_error": "These runs use's own PAW data, which differ from the ground state's."}, "notes": ["The gradients are for atoms at rest. Vzz is the tensor's principal value of largest size. A coupling is the size of eQVzz/h, for the isotope's tabulated quadrupole moment Q (Stone, IAEA, INDC(NDS)-0833, 2021).", "Spin–orbit coupling is left out, which can move the gradients at and beside Ir and Sn. In our tests it moved some heavy elements' by next to nothing, and Bi's in Bi₂Se₃ by over half."], "caution": "Some of these results are doubtful; see the notes after them.", "structure": {"cell": {"a": 10.725, "b": 4.231, "c": 7.352, "beta": 90.58}, "sites": [["Ca", "4i", 0.0658, 0, 0.273], ["Ir", "4i", 0.2126, 0, 0.7395], ["Ga", "4i", 0.3377, 0, 0.4467], ["Sn", "4i", 0.3556, 0, 0.0498]], "relaxed_in": "r²SCAN", "starting_structure": "a calculated one from the Open Quantum Materials Database"}, "values": {"sites": {"Ca": {"Vzz_1e21_V_per_m2": -3.63, "asymmetry": 0.77, "isotope": "43Ca", "quadrupole_coupling_size_MHz": 3.58, "highest_NQR_line_MHz": 0.718}, "Ir": {"Vzz_1e21_V_per_m2": -8.07, "asymmetry": 0.7, "Vzz_axis": "along b", "isotope": "191Ir", "quadrupole_coupling_size_MHz": 159, "highest_NQR_line_MHz": 86.0}, "Ga": {"Vzz_1e21_V_per_m2": 9.18, "asymmetry": 0.21, "isotope": "69Ga", "quadrupole_coupling_size_MHz": 38.0, "highest_NQR_line_MHz": 19.1}, "Sn": {"Vzz_1e21_V_per_m2": 16.1, "asymmetry": 0.01}}}, "ground_state": {"method": "r²SCAN", "program": "dft", "energy_above_hull_meV_per_atom": 17, "magnetic_order": "none"}, "notes_on_the_results": {"notes": ["By Löwdin's projections in the DFT code, Ir's d orbitals hold 8.21 electrons, and dxy + dx²−y² − (dxz + dyz)/2 − dz² is −0.01, with z along the axis of Vzz. These counts move charge from anions to cations, so they compare only between sites with like neighbours, and to about 0.03 electron. A positive imbalance makes Vzz more positive, but uneven p orbitals, which aren't counted, often outweigh it.", "The gradient at Ir is less sure than the known error says.", "At Ca, Ga and Sn, a coarser mesh of k-points may change the gradient by up to a quarter, or by 0.04 × 10²¹ V/m² where it is small."]}, "run_times": {"this_property": ["r²SCAN single point with electric field gradients (8 atoms, 2,520 k-points): 57 s on 16 vCPUs (Intel Xeon).", "r²SCAN single point with electric field gradients on a coarser k-mesh as a check (8 atoms, 1,296 k-points): 69 s on 4 vCPUs (Intel Xeon).", "r²SCAN single point (8 atoms, 540 k-points): 17 s on 16 vCPUs (Intel Xeon).", "Together these used 24 vCPU-minutes."]}}